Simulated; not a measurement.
{"formula": "NbPdAuZn", "space_group": "P4mm", "property": "orbital make-up of the electronic states", "method": {"name": "r²SCAN, with Löwdin's projections of the states", "program": "our DFT code", "known_error": "In our tests on 61 crystals, our DFT code and VASP agreed within 0.05 eV on a centre and 1 point on a share nine times in ten, but another choice of orbitals often changes a share by 10 to 60% of itself, and typically moves a centre by 0.1 eV, or by 0.3 for an early metal's d and 0.7 for a metal's p."}, "notes": ["Our DFT code projects the states on free atoms' orbitals, made orthogonal by Löwdin's method, and our own script averages over energy, so counts and shares are approximate.", "A shell's centre is the mean energy of the middle 80% of its filled states, over all its element's atoms, and its marks are the means around their 10% and 90% points. Its count includes its share of the bonds, so a formally empty shell has one too.", "In our tests against measurement (in arXiv:1505.05245 and arXiv:2007.11150), r²SCAN put the d states of Zn and Cd 1.6 to 3.2 eV too high.", "Energies are from the Fermi level, and states are counted down to −12 eV, or −17 for Nb 4d and Zn 3d. A shell may have gaps between its marks, so its centre is a mean and needn't be a level. Weight in a distant band can pull a mark far out, and the centre too.", "Densities of states are of both spins, and are converged to about 5%, except beside narrow peaks and in dips. Those at the Fermi level are averaged over about 0.1 eV, so beside a steep edge they take in its tail.", "The rest of the states lies in shells that aren't named, such as most elements' outer s, or in no orbital, as between the atoms. Most metals' empty p shells aren't projected on, so their neighbours' counts and shares take in part of that weight.", "These states are calculated without spin–orbit coupling, which would split Au 5d."], "structure": {"cell": {"a": 2.867, "c": 7.654}, "sites": [["Nb", "1a", 0, 0, 0], ["Pd", "1b", 0.5, 0.5, 0.2598], ["Au", "1b", 0.5, 0.5, 0.7246], ["Zn", "1a", 0, 0, 0.4794]], "relaxed_in": "r²SCAN", "starting_structure": "a calculated one from the Alexandria database"}, "values": {"filled_shells": {"Nb 4d": {"electrons_per_atom": 4.3, "centre_eV": -2.28, "lower_mark_eV": -5.5, "upper_mark_eV": -0.4}, "Pd 4d": {"electrons_per_atom": 9.3, "centre_eV": -3.65, "lower_mark_eV": -5.3, "upper_mark_eV": -2.0}, "Au 5d": {"electrons_per_atom": 9.6, "centre_eV": -5.36, "lower_mark_eV": -7.1, "upper_mark_eV": -3.5}, "Zn 3d": {"electrons_per_atom": 10.0, "centre_eV": -7.74, "lower_mark_eV": -8.2, "upper_mark_eV": -6.7}}, "states_at_the_fermi_level_per_eV_per_atom": 0.48, "mean_states_per_eV_per_atom_in_ranges_from_the_fermi_level": {"−1.5 to 0 eV": 0.55, "−0.3 to 0 eV": 0.44, "0 to 0.3 eV": 0.6, "0 to 1.5 eV": 0.53}, "shares_at_the_fermi_level_percent": {"Nb 4d": 58, "Pd 4d": 11, "Au 5d": 6, "the rest": 25}, "states_at_the_fermi_level_per_eV_per_atom_of_its_element": {"Nb 4d": 1.12, "Pd 4d": 0.21, "Au 5d": 0.12, "Zn 3d": 0.006}}, "ground_state": {"method": "r²SCAN", "program": "our DFT code", "energy_above_hull_meV_per_atom": 67, "magnetic_order": "none"}, "notes_on_the_results": {"notes": ["Within 1.5 eV of the Fermi level the density of states, per eV and atom and averaged over about 0.1 eV, is highest (0.88) at −1.30 eV. Within 1.5 eV of the Fermi level it is lowest (0.39) at +0.90 eV."]}, "run_times": {"this_property": ["Our DFT code, r²SCAN single point with density of states (4 atoms, 720 k-points, 4,761-point k-mesh for the density of states): 36 s on 4 vCPUs (AMD EPYC)."]}}